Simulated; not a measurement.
{"formula": "CsCdBi", "space_group": "P4/nmm", "property": "orbital make-up of the electronic states", "method": {"name": "r²SCAN+rVV10, with Löwdin's projections of the states", "program": "our DFT code", "known_error": "In our tests on 61 crystals, our DFT code and VASP agreed within 0.05 eV on a centre and 1 point on a share nine times in ten, but another choice of orbitals often changes a share by 10 to 60% of itself, and typically moves a centre by 0.1 eV, or by 0.3 for an early metal's d and 0.7 for a metal's p."}, "notes": ["Our DFT code projects the states on free atoms' orbitals, made orthogonal by Löwdin's method, and our own script averages over energy, so counts and shares are approximate.", "A shell's centre is the mean energy of the middle 80% of its filled states, over all its element's atoms, and its marks are the means around their 10% and 90% points. Its count includes its share of the bonds, so a formally empty shell has one too.", "In our tests against measurement (in arXiv:1505.05245 and arXiv:2007.11150), r²SCAN put the d states of Zn and Cd 1.6 to 3.2 eV too high.", "Energies are from the Fermi level, and states are counted down to −17 eV. A shell may have gaps between its marks, so its centre is a mean and needn't be a level. Weight in a distant band can pull a mark far out, and the centre too.", "Densities of states are of both spins, and are converged to about 5%, except beside narrow peaks and in dips. Those at the Fermi level are averaged over about 0.1 eV, so beside a steep edge they take in its tail.", "The empty d shell of Cs isn't projected on, though those of Ca, Sr and Ba are. So the other atoms' figures take in part of that weight, and can read up to about a fifth higher than they would beside one of those three.", "The rest of the states lies in shells that aren't named, such as most elements' outer s, or in no orbital, as between the atoms. Most metals' empty p shells aren't projected on, so their neighbours' counts and shares take in part of that weight.", "These states are calculated without spin–orbit coupling, which would split Bi 6p and Cs 5p."], "structure": {"origin_choice": 2, "cell": {"a": 5.041, "c": 8.94}, "sites": [["Cs", "2c", 0.25, 0.25, 0.3441], ["Cd", "2a", 0.75, 0.25, 0], ["Bi", "2c", 0.25, 0.25, 0.8086]], "relaxed_in": "r²SCAN+rVV10", "starting_structure": "a calculated one from the Open Quantum Materials Database"}, "values": {"filled_shells": {"Cs 5p": {"electrons_per_atom": 6.0, "centre_eV": -9.83, "lower_mark_eV": -10.2, "upper_mark_eV": -9.5}, "Cd 4d": {"electrons_per_atom": 10.0, "centre_eV": -8.91, "lower_mark_eV": -9.2, "upper_mark_eV": -8.6}, "Bi 6s": {"electrons_per_atom": 1.9, "centre_eV": -10.55, "lower_mark_eV": -11.2, "upper_mark_eV": -7.4}, "Bi 6p": {"electrons_per_atom": 4.5, "centre_eV": -1.78, "lower_mark_eV": -4.4, "upper_mark_eV": -0.6}}, "states_at_the_fermi_level_per_eV_per_atom": 0.12, "mean_states_per_eV_per_atom_in_ranges_from_the_fermi_level": {"−1.5 to 0 eV": 0.62, "−0.3 to 0 eV": 0.15, "0 to 0.3 eV": 0.053, "0 to 1.5 eV": 0.13}, "shares_at_the_fermi_level_percent": {"Bi 6p": 70, "Cd 4d": 2, "the rest": 29}, "states_at_the_fermi_level_per_eV_per_atom_of_its_element": {"Cd 4d": 0.006, "Bi 6s": 0.0, "Bi 6p": 0.25}}, "ground_state": {"method": "r²SCAN+rVV10", "program": "our DFT code", "energy_above_hull_meV_per_atom": 0, "magnetic_order": "none"}, "notes_on_the_results": {"notes": ["Within 1.5 eV of the Fermi level the density of states, per eV and atom and averaged over about 0.1 eV, is highest (1.15) at −1.30 eV. It stays above half of that from −1.73 to −0.53 eV, which reaches beyond those 1.5 eV. Within 1.5 eV of the Fermi level it is lowest (0.040) at +0.30 eV.", "The remaining notes are on the crystal's structure and ground state.", "An estimate puts this formula's other structure higher. It rests on a stored DFT result in our DFT code's r²SCAN, shifted by a fit to the scale of our DFT code's r²SCAN+rVV10. Only the shift depends on a structure that a learned potential relaxed.", "Spin–orbit coupling takes the ground state's density of states at the Fermi level from 0.12 to 0.09 per eV per atom."]}, "run_times": {"this_property": ["Our DFT code, r²SCAN+rVV10 single point with density of states (6 atoms, 196 k-points, 1,352-point k-mesh for the density of states): 14 s on 16 vCPUs (Intel Xeon)."]}}